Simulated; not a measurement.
{"formula": "HfNbSe4", "space_group": "C2/m", "property": "electric field gradients and quadrupole couplings", "method": {"name": "r²SCAN+rVV10", "program": "dft", "known_error": "In our tests on 74 crystals, 83 quadrupole couplings of various elements lay typically 10% from the measured ones, and within 25% four times in five, though small ones can be far off."}, "notes": ["The gradients are for atoms at rest. Vzz is the tensor's principal value of largest size. A coupling is the size of eQVzz/h, for the isotope's tabulated quadrupole moment Q (Stone, IAEA, INDC(NDS)-0833, 2021). A site's number counts its element's sites in the structure's order.", "Spin–orbit coupling is left out, which can move the gradients at and beside Hf. In our tests it moved some heavy elements' by next to nothing, and Bi's in Bi₂Se₃ by over half."], "caution": "Some of these results are doubtful; see the notes after them.", "values": {"sites": {"Hf": {"Vzz_1e21_V_per_m2": -11.5, "asymmetry": 0.33, "isotope": "177Hf", "quadrupole_coupling_size_MHz": 940, "highest_NQR_line_MHz": 199}, "Nb": {"Vzz_1e21_V_per_m2": -5.8, "asymmetry": 0.36, "Vzz_axis": "at 56° to its shortest bond (to Se)", "isotope": "93Nb", "quadrupole_coupling_size_MHz": 44.9, "highest_NQR_line_MHz": 7.4}, "Se1": {"Vzz_1e21_V_per_m2": -2.41, "asymmetry": 0.98}, "Se2": {"Vzz_1e21_V_per_m2": 2.27, "asymmetry": 0.03}}}, "structure": {"cell": {"a": 13.91, "b": 3.607, "c": 6.282, "beta": 116.56}, "sites": [["Hf", "2a", 0, 0, 0], ["Nb", "2d", 0, 0.5, 0.5], ["Se", "4i", 0.1288, 0, 0.7907], ["Se", "4i", 0.3706, 0, 0.6994]], "relaxed_in": "r²SCAN+rVV10", "starting_structure": "a guess, made by putting other elements into a structure that a learned potential had relaxed, and scaling its cell"}, "ground_state": {"method": "r²SCAN+rVV10", "program": "dft", "energy_above_hull_meV_per_atom": 63, "magnetic_order": "none"}, "notes_on_the_results": {"notes": ["By Löwdin's projections, Nb's d orbitals hold 3.97 electrons, and dxy + dx²−y² − (dxz + dyz)/2 − dz² is −0.09, with z along the axis of Vzz. These counts move charge from anions to cations, so they compare only between sites with like neighbours, and to about 0.03 electron. A positive imbalance makes Vzz more positive, but uneven p orbitals, which aren't counted, often outweigh it.", "At Hf, Se1 and Se2, a coarser mesh of k-points may change the gradient by up to a quarter, or by 0.04 × 10²¹ V/m² where it is small.", "Where the asymmetry is near 1, Vzz's sign and axis say little."]}, "run_times": {"this_property": ["r²SCAN+rVV10 single point with electric field gradients, 2 runs (6 atoms): 18 s (1,296 k-points) and 22 s (3,000 k-points) on 16 vCPUs (AMD EPYC).", "r²SCAN+rVV10 single point (6 atoms, 648 k-points): 12 s on 16 vCPUs (Intel Xeon).", "Together these used 14 vCPU-minutes."]}}